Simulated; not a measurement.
{"formula": "La6In5Ge", "space_group": "Cmmm", "property": "orbital make-up of the electronic states", "method": {"name": "r²SCAN, with Löwdin's projections of the states", "program": "our DFT code", "known_error": "In our tests on 61 crystals, our DFT code and VASP agreed within 0.05 eV on a centre and 1 point on a share nine times in ten, but another choice of orbitals often changes a share by 10 to 60% of itself, and typically moves a centre by 0.1 eV, or by 0.3 for an early metal's d and 0.7 for a metal's p."}, "notes": ["Our DFT code projects the states on free atoms' orbitals, made orthogonal by Löwdin's method, and our own script averages over energy, so counts and shares are approximate.", "A shell's centre is the mean energy of the middle 80% of its filled states, over all its element's atoms, and its marks are the means around their 10% and 90% points. Its count includes its share of the bonds, so a formally empty shell has one too.", "Energies are from the Fermi level, and states are counted down to −12 eV, or −17 for La 5d, In 5s, In 5p, Ge 4s and Ge 4p. A shell may have gaps between its marks, so its centre is a mean and needn't be a level. Weight in a distant band can pull a mark far out, and the centre too.", "Densities of states are of both spins, and are converged to about 5%, except beside narrow peaks and in dips. Those at the Fermi level are averaged over about 0.1 eV, so beside a steep edge they take in its tail.", "The rest of the states lies in shells that aren't named, such as most elements' outer s, or in no orbital, as between the atoms. Most metals' empty p shells aren't projected on, so their neighbours' counts and shares take in part of that weight.", "The d shell of La is wide enough to take in part of the neighbours' states, so its weight in the filled states and at the Fermi level can be too high.", "The f shell of La is empty in the free atom, so its count is mixed in from other states, and its weight in the filled states and at the Fermi level depends much on the projection.", "These states are calculated without spin–orbit coupling, which would split In 5p."], "caution": "The crystal's structure or ground state is in some doubt; see the notes after the results.", "values": {"filled_shells": {"La 5d": {"electrons_per_atom": 2.2, "centre_eV": -1.8, "lower_mark_eV": -5.5, "upper_mark_eV": -0.3}, "La 4f": {"electrons_per_atom": 0.1, "centre_eV": -1.05, "lower_mark_eV": -3.3, "upper_mark_eV": -0.2}, "In 5s": {"electrons_per_atom": 1.2, "centre_eV": -5.37, "lower_mark_eV": -6.3, "upper_mark_eV": -3.2}, "In 5p": {"electrons_per_atom": 1.9, "centre_eV": -1.51, "lower_mark_eV": -3.9, "upper_mark_eV": -0.4}, "Ge 4s": {"electrons_per_atom": 1.4, "centre_eV": -8.04, "lower_mark_eV": -8.2, "upper_mark_eV": -6.4}, "Ge 4p": {"electrons_per_atom": 2.8, "centre_eV": -1.82, "lower_mark_eV": -2.8, "upper_mark_eV": -0.7}}, "states_at_the_fermi_level_per_eV_per_atom": 0.72, "mean_states_per_eV_per_atom_in_ranges_from_the_fermi_level": {"−1.5 to 0 eV": 0.76, "−0.3 to 0 eV": 0.61, "0 to 0.3 eV": 0.77, "0 to 1.5 eV": 1.02}, "shares_at_the_fermi_level_percent": {"La 5d": 58, "In 5p": 23, "La 4f": 8, "Ge 4p": 5, "In 5s": 3, "Ge 4s": 1, "the rest": 4}, "states_at_the_fermi_level_per_eV_per_atom_of_its_element": {"La 5d": 0.83, "La 4f": 0.11, "In 5s": 0.048, "In 5p": 0.4, "Ge 4s": 0.045, "Ge 4p": 0.39}}, "structure": {"cell": {"a": 5.217, "b": 15.738, "c": 8.745}, "sites": [["La", "4k", 0, 0, 0.2661], ["La", "8n", 0, 0.3403, 0.2537], ["In", "2b", 0.5, 0, 0], ["In", "4i", 0, 0.1678, 0], ["In", "4j", 0, 0.1782, 0.5], ["Ge", "2c", 0.5, 0, 0.5]], "relaxed_in": "r²SCAN", "starting_structure": "a calculated one from the Alexandria database"}, "ground_state": {"method": "r²SCAN", "program": "our DFT code", "energy_above_hull_meV_per_atom": 71, "magnetic_order": "none"}, "notes_on_the_results": {"notes": ["Within 1.5 eV of the Fermi level the density of states, per eV and atom and averaged over about 0.1 eV, is highest (1.79) at the upper end of that range. Within 1.5 eV of the Fermi level it is lowest (0.57) at −0.20 eV.", "The remaining notes are on the crystal's structure and ground state.", "The crystal's relaxation moved far from the starting structure."]}, "run_times": {"this_property": ["Our DFT code, r²SCAN single point with density of states (12 atoms, 196 k-points, 1,352-point k-mesh for the density of states): 66 s on 16 vCPUs (AMD EPYC)."]}}